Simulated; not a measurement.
{"formula": "Pb7Bi4Se13", "space_group": "C2/m", "property": "the band gap in LAK, TASK, mTASK or HLE17, semilocal stand-ins for a hybrid", "method": {"name": "a meta-GGA made for gaps, starting from the crystal as relaxed in r²SCAN+rVV10", "program": "VASP 6.6.1", "settings": {"functional": "LAK"}, "run_in": "LAK", "in_general": "Each meta-GGA is self-consistent on the ground state's structure and magnetic order, without spin–orbit coupling. Against measured gaps, our mean signed errors for s–p semiconductors and for insulators over 4.5 eV were: TASK +0.1 and −0.5 eV, mTASK +0.4 and +0.5, LAK −0.2 and −2.4, HLE17 −0.3 and −1.7, and r²SCAN −0.6 and −2.5. All were low for oxides with empty d shells, and TASK averaged −0.7 in oxides and fluorides. VASP gives the levels, and our own scripts find the band edges. Any check in GPAW calls Libxc through a wrapper of our own for LAK and HLE17, and makes some of its PAW files afresh.", "caveats": ["The real crystal has Pb and Bi partly mixed. This is an ordered model of it."]}, "values": {"band_gap_in_LAK_in_eV": 1.11, "excess_of_the_least_direct_gap_over_the_band_gap_in_LAK_in_eV": 0}, "structure": {"cell": {"a": 14.072, "b": 4.229, "c": 23.654, "beta": 96.79}, "sites": [["Pb", "2a", 0, 0, 0], ["Pb", "4i", 0.1472, 0, 0.5414], ["Pb", "4i", 0.2611, 0, 0.2844], ["Pb", "4i", 0.4799, 0, 0.163], ["Bi", "4i", 0.2571, 0, 0.9138], ["Bi", "4i", 0.4407, 0, 0.6234], ["Se", "2d", 0, 0.5, 0.5], ["Se", "4i", 0.0784, 0, 0.6518], ["Se", "4i", 0.1207, 0, 0.1178], ["Se", "4i", 0.1514, 0, 0.8071], ["Se", "4i", 0.2082, 0, 0.408], ["Se", "4i", 0.3672, 0, 0.0402], ["Se", "4i", 0.3834, 0, 0.7314]], "relaxed_in": "r²SCAN+rVV10", "starting_structure": "a calculated one from the Materials Project"}, "notes_on_the_results": {"notes": ["Band gap in LAK, by VASP, on the structure that r²SCAN+rVV10 gave: 1.11 eV, direct, at the zone-boundary point k = (1, 0, −0.5). Here k is in the reciprocal axes of the conventional cell.", "Band gap in r²SCAN+rVV10 itself, by our DFT code in the ground state: 0.77 eV, direct, at the zone-boundary point k = (1, 0, −0.5)."]}, "run_times": {"this_calculation": ["VASP, LAK ground state and band-edge search (24 atoms, 40 k-points): 58 min on 16 vCPUs (AMD EPYC)."]}}